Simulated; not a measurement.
{"formula": "YScAl4", "space_group": "F-43m", "property": "relaxed structure and formation energy", "method": {"name": "r²SCAN", "program": "dft", "known_error": "On alloys and other crystals with few anions or none in our tests, it missed measured formation enthalpies by 0.05 eV per atom and volumes by 1.5% on average. Its competing phases and elements may have used any of our builds. Put on one zero, their energies agreed within 0.13 meV per atom in nine of ten, but about one magnetic run in fifty ended in another state."}, "notes": ["A learned potential took the relaxation's first steps, and DFT finished it. No distortion of lower symmetry was looked for, except any that an order of spins or orbitals brings, so the crystal may be unstable against one.", "The hull is built from a list of measured and predicted phases of these elements, in the same method. Most of those were relaxed by a learned potential and then loosely by DFT, which in a few left the potential's cell as it was.", "In our tests the cohesive energies of 22 transition metals missed by 0.4 eV per atom on average, and a compound carries its elements' errors in proportion.", "The states at the Fermi level are averaged over about 0.1 eV.", "The formation energy is relative to hcp Y (ferromagnetic in r²SCAN, unlike the real metal; the moments lower that metal by about 40 meV per Y atom), hcp Sc (ferromagnetic in r²SCAN, unlike the real metal; the moments lower that metal by about 40 meV per Sc atom) and fcc Al.", "Our list of phases has no other structure of this formula, so none was compared."], "values": {"formation_energy_eV_per_atom": -0.545, "energy_above_hull_meV_per_atom": 11, "cohesive_energy_eV_per_atom": 4.3, "band_gap_eV": 0.0, "states_at_fermi_level_per_eV_per_atom": 0.58, "unenhanced_sommerfeld_coefficient_mJ_per_K2_per_mol_of_atoms": 1.36, "density_g_per_cm3": 3.5, "volume_Å3_per_atom": 19.11, "magnetic_order": "none", "dimensions_of_bonding": 3, "is_polar": false, "nearest_neighbours_Å": {"Al–Al": 2.72, "Sc–Al": 3.2, "Y–Al": 3.2}, "neighbours": {"Y": "12 Al at 3.20 Å and 4 Sc at 3.34 Å", "Sc": "12 Al at 3.20 Å and 4 Y at 3.34 Å", "Al": "6 Al (3 at 2.72 and 3 at 2.73 Å), 3 Sc at 3.20 Å and 3 Y at 3.20 Å [icosahedron]"}, "lowest_mixture_of_other_formulas": [{"formula": "ScAl2", "space_group": "Fd-3m", "share_of_atoms": 0.5, "formation_energy_eV_per_atom": -0.53, "structure_is_from": "the Materials Project"}, {"formula": "YAl2", "space_group": "Fd-3m", "share_of_atoms": 0.5, "formation_energy_eV_per_atom": -0.581, "structure_is_from": "the Materials Project"}], "energy_above_that_mixture_meV_per_atom": 11}, "structure": {"cell": {"a": 7.712}, "sites": [["Y", "4a", 0, 0, 0], ["Sc", "4c", 0.25, 0.25, 0.25], ["Al", "16e", 0.6248, 0.6248, 0.6248]], "relaxed_in": "r²SCAN", "before_relaxation": {"source": "a calculated one from the Alexandria database", "space_group": "F-43m", "cell": {"a": 7.737}, "sites": [["Y", "4a", 0, 0, 0], ["Sc", "4c", 0.25, 0.25, 0.25], ["Al", "16e", 0.6248, 0.6248, 0.6248]]}}, "notes_on_the_results": {"notes": ["The relaxed crystal is itself among the listed phases, one from Alexandria.", "No lower state came from starting with parallel or opposed spins."]}, "run_times": {"relaxation_and_ground_state": ["The learned potential PET-MAD, first guess at the structure, which DFT may not use (6 atoms): 12 s on 4 vCPUs (AMD EPYC).", "r²SCAN single point, 9 runs: from 5 s (6 atoms, 8×8×8 k-mesh, light settings) to 19 s (12 atoms, 216 k-points, spin-polarised, light settings) on 4 vCPUs (AMD EPYC), summing to 74 s.", "r²SCAN single point (12 atoms, 256 k-points, spin-polarised, light settings): 9 s on 16 vCPUs (AMD EPYC).", "r²SCAN relaxation (6 atoms, 7×7×7 k-mesh, 4 steps): 7 s on 4 vCPUs (AMD EPYC).", "r²SCAN single point with band energies (6 atoms, 7×7×7 k-mesh, bands at 72 k-points): 7 s on 4 vCPUs (AMD EPYC).", "Together these used 9.1 vCPU-minutes."]}}